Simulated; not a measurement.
{"formula": "DyPdGa", "space_group": "Pnma", "property": "phonon-limited electrical resistivity", "method": {"name": "Harmonic phonons and their coupling to the electrons by linear response in r²SCAN, without spin–orbit coupling, and then the Boltzmann equation, whose result our own script scales to the converged plasma energy", "program": "our DFT code", "known_error": "In our tests it gave 0.35 to 1.6 times the measured resistivities of 37 compounds, and typically 0.85 times, but no crystal in those tests has 4f moments."}, "notes": ["The mesh of phonons stands for a supercell 12 Å wide. The electrons' smearing of 0.4 eV, with which the phonons were calculated, can hide a weak charge-density wave. For the sums over the Fermi surface, the phonons and their coupling were interpolated onto a much denser mesh.", "The resistivity that is given without an axis is the inverse of the conductivity's mean over directions, the mean free path is a mean too, and the plasma energy a root mean square.", "The mean free path isn't scaled to the converged plasma energy, and its convergence with the mesh for the Fermi surface wasn't checked. With an eighth of the points on the mesh for the Fermi surface, the resistivity comes out within 1%, and the wire's differs by under 1%. The full mesh's density of states is within 3% of the converged one. The phonons' own mesh wasn't refined. At q = (0, 0, 0.5), q = (0, 0.5, 0.5), q = (0.5, 0, 0.5) and q = (0.5, 0.5, 0.5) in the reciprocal axes of the cell that is given, where a distortion would double the primitive cell, the phonons are merely interpolated, so an instability there could be missed.", "The 4f moments of Dy, which would scatter the carriers too, are left out.", "In our tests on 20 superconductors, λ in r²SCAN was typically 1.5 times the value inferred from experiment.", "The remaining notes are on the crystal's structure and ground state.", "Dy is calculated as trivalent, with its 4f electrons held in the core, so their moment and levels are left out. Its PAW file is pslibrary's, regenerated with an added f projector that was set by agreement with VASP."], "caution": "The crystal's structure or ground state is in some doubt; see the notes after the results.", "structure": {"cell": {"a": 6.928, "b": 4.45, "c": 7.547}, "sites": [["Dy", "4c", 0.0174, 0.25, 0.2002], ["Pd", "4c", 0.2853, 0.25, 0.9065], ["Ga", "4c", 0.1793, 0.25, 0.5781]], "relaxed_in": "r²SCAN", "starting_structure": "a calculated one from the Materials Project"}, "values": {"resistivity_300K_microohm_cm": 44, "resistivity_by_axis_300K_microohm_cm": {"a": 37, "b": 39, "c": 67}, "resistivity_rise_300K_percent_per_K": 0.34, "resistivity_77K_microohm_cm": 9.2, "resistivity_of_8nm_wire_along_best_of_three_axes_300K_microohm_cm": 49, "current_weighted_mean_free_path_300K_nm": 3.9, "drude_lifetime_300K_fs": 7.4, "electronic_thermal_conductivity_by_wiedemann_franz_300K_W_per_m_K": 17, "plasma_energy_eV": 3.9, "plasma_energy_by_axis_eV": {"a": 4.2, "b": 4.2, "c": 3.2}, "root_mean_square_fermi_speed_1e6_m_per_s": 0.47, "states_of_both_spins_at_fermi_level_per_eV_per_atom": 0.52, "electron_phonon_coupling_lambda": 0.55, "transport_electron_phonon_coupling": 0.56, "phonon_energy_below_which_half_of_the_transport_coupling_lies_meV": 9.6, "phonon_energy_below_which_half_of_the_resistivity_at_77K_lies_meV": 8.9}, "ground_state": {"method": "r²SCAN", "program": "our DFT code", "energy_above_hull_meV_per_atom": 0, "magnetic_order_without_4f_moments": "none"}, "notes_on_the_results": {"notes": ["In μΩ cm, the resistivity is 1207 times the transport coupling, λ_tr, over the square of the plasma energy in eV, times 0.98 for how fully 300 K excites the phonons, and times 1.00 for the rest: the current favours the states that scatter least, and the bands change within kT of the Fermi level. The rise with temperature and the value at 77 K are by Ziman's formula, which at 77 K lay 10 to 80% above the full Boltzmann equation in our tests.", "The wire is a square one along a, the best of three directions at right angles, whose walls scatter every electron diffusely. Wires in other directions may differ: in our two tests on cubic metals, they gave up to 7% more in NiAl, and about twice as much in ReO₃.", "The remaining notes are on the crystal's structure and ground state.", "Learned potentials relaxed some other structures of this formula and put them higher, and DFT didn't calculate them, so one may still be lower."]}, "run_times": {"this_property": ["Our DFT code, r²SCAN single point (12 atoms, 54 k-points): 5 s on 4 vCPUs (AMD EPYC).", "Our DFT code, r²SCAN single point (12 atoms, 400 k-points): 11 s on 16 vCPUs (AMD EPYC).", "Our DFT code, r²SCAN relaxation (12 atoms, 168 k-points, 2 steps): 9 s on 16 vCPUs (AMD EPYC).", "Our DFT code, r²SCAN DFPT electron–phonon coupling with its ground state, Boltzmann resistivity and Eliashberg equations (12 atoms, 216 k-points, 8-point q-mesh, 4,096-point fine k- and q-mesh): 83 min on 60 vCPUs (AMD EPYC).", "Together these used 83 vCPU-hours."]}}